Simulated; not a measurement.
{"formula": "Mg15Zr", "space_group": "P-6m2", "property": "optical response and colour of a metal", "method": {"name": "r²SCAN", "program": "dft", "known_error": "In our tests on 21 metals, its reflectance near 633 nm missed the measured one by 4 percentage points in the median, but by 19 to 28 in copper, TiN and AuAl₂, and in an earlier test by 38 in VN."}, "notes": ["The spectrum is that of independent particles, without local fields or spin–orbit coupling. The free electrons' damping isn't calculated, but taken as 0.1 eV. The transitions between bands are smeared by 0.1 eV, and their lifetimes, which would smooth peaks and dips, are left out.", "A reflectance is a flat surface's at normal incidence, and the colour is that of its mirror reflection in daylight. They and ε are means over polarisations. The film is free-standing and has that mean ε, and the sunlight is AM1.5G. The sphere is far smaller than the wavelength, and a value for a range is a mean over photon energy. The dip is the lowest clear local minimum from 390 to 750 nm, and its place is only rough.", "The lowest plasmon is taken as the first energy at which ε₁ rises through zero with an ε₂ under 2, or under 5 if that zero is sharp. The strongest peak of energy loss can lie far higher. Over 8 eV ε₁ often grazes zero, so the plasmon can be many eV wide, and another zero could have counted. Its energy hasn't been tested against measurement."], "structure": {"cell": {"a": 6.398, "c": 10.168}, "sites": [["Mg", "1a", 0, 0, 0], ["Mg", "2h", "1/3", "2/3", 0.2555], ["Mg", "3j", 0.4992, 0.5008, 0], ["Mg", "3k", 0.5037, 0.4963, 0.5], ["Mg", "6n", 0.836, 0.164, 0.2511], ["Zr", "1b", 0, 0, 0.5]], "relaxed_in": "r²SCAN", "starting_structure": "a calculated one from the Materials Project"}, "values": {"unscreened_plasma_energy_of_free_electrons_eV": 3.9, "least_unscreened_plasma_energy_over_polarisations_eV": 3.23, "polarisation_of_plasmon_and_onset": "across c", "lowest_plasmon_eV": 11.29, "interband_onset_eV": null, "reflectance_percent": {"450 nm": 80, "550 nm": 77, "633 nm": 80, "650 nm": 80}, "permittivity_at_633_nm": {"ε1": -25, "ε2": 18}, "dip_in_reflectance": {"wavelength_nm": 550, "reflectance_percent": 77}, "interband_ε2": {"0.5 eV": 141, "0.75 eV": 107, "1 eV": 74, "1.25 eV": 48, "1.5 eV": 36, "2 eV": 17, "3 eV": 6.1, "5 eV": 1.1}, "plasmonic_quality_−ε1/ε2_at_633_nm": 1.3, "colour_CIELAB": {"L*": 91, "a*": 2, "b*": -1, "C*": 3}, "sunlight_absorbed_by_an_opaque_piece_percent": 20, "daylight_through_a_10_nm_film_percent": 20, "width_of_hyperbolic_range_eV": 0.0, "absorption_of_a_small_sphere_in_water_um2_per_um3": {"400 to 700 nm": 9.3, "700 to 1350 nm": 2.2}, "mean_interband_ε2_from_800_to_2500_nm": 76}, "ground_state": {"method": "r²SCAN", "program": "dft", "energy_above_hull_meV_per_atom": 21, "magnetic_order": "none"}, "notes_on_the_results": {"notes": ["The free electrons' plasma energy is 3.90 eV (4.2 across c and 3.2 along c). The plasmon is given for light polarised across c, where the crystal conducts best. With the transitions between bands, the lowest plasmon lies at 11.29 eV, where that polarisation's ε₁ rises through zero and ε₂, with the free electrons' part, is 0.12.", "For light polarised across c, the ε₂ of the transitions between bands is already over 1 at 0.3 eV, the lowest energy that is looked at, so no onset is given. A clear window, in which it stays under 1 just above the plasmon, is looked for only where the plasmon lies under 5 eV.", "At 633 nm, depending on the polarisation, it reflects 78% across c and 83% along c, a contrast of 5 points.", "The absorption of a small sphere of it in water has no strong, clear peak between 0.5 and 5 eV, but rises to 281 μm² per μm³ by 5 eV. The sphere's plasmon needs ε₁ near −3.5 and a small ε₂.", "From 0.40 eV to 0.82 eV, ε₁ is negative for one polarisation and positive for another. But to count as hyperbolic it has to be larger in size than ε₂ in both, and no such range is 0.05 eV wide. Within that stretch it comes nearest at 0.56 eV, where ε is −77 + 151i across c and 47 + 101i along c."]}, "run_times": {"this_property": ["r²SCAN single point with independent-particle optics (16 atoms, 245 k-points, 193 bands, k·p interpolation between the k-points): 2.5 min on 4 vCPUs (AMD EPYC)."]}}